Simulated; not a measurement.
{"material": "amorphous Zr₈₃Hf₁₇ oxide", "family": "amorphous high-κ oxides", "design": {"base": "Zr", "second": "Hf", "second_percent": 17, "third": null, "third_percent": 0, "fourth": null, "fourth_percent": 0, "nitrogen": 0}, "nominal_atomic_percent": {"Hf": 5.67, "O": 66.67, "Zr": 27.67}, "method": "One cell of this glass, which learned potentials quenched from the melt and DFT then relaxed. One cell's values scatter about the glass's. Springs kept the hot anions from pairing. So fast a quench leaves more disorder than a real glass has, and the composition may really crystallise or unmix. VASP then calculated the cells in r²SCAN+rVV10 at one k-point, without spin. A cell counts as relaxed if no force is over 0.15 eV/Å. A learned potential proposes how the ions follow a strain or a field, and directions in which it slides are pinned. That can leave one cell's modulus a fifth too high. The moduli are Voigt's averages, an upper bound. Neighbours are counted within 1.32 times the cation's usual distance to its three nearest anions, and their means are over the cations. The mean bond length averages each kind of bond's median. The formation energy is from the elements' crystals and molecules, whose runs had their own cutoff and k-meshes, with no correction. The electrons' responses are plain r²SCAN's. The spectrum is of independent electrons on a finer mesh, with the empty bands raised by HSE06's shift. Tauc's line is fitted where α is 30,000 to 200,000 per cm, and no gap is given where it ends well below the cells' lowest transitions. The index is at 633 nm, from ε∞ in a finite field, with that spectrum's dispersion.", "check_against_measurements": {"summary": "Against measurements on dense films and bulk glasses of oxides and oxynitrides, this method's mean error, and its root-mean-square error in a change, were: density 1% low and 5% (45 cases); Young's modulus 18% low and 21% (29 cases); index 1% high and 3% (34 cases); dielectric constant κ 3% low and 37% (76 cases); Tauc gap 13% low and 23% (31 cases, and 1 with no value). Over amorphous materials of all sorts, they were 1% high and 2% for 50 bond lengths, and 1% high and 13% for 53 coordination numbers. No formation energy or thermal conductivity was compared.", "properties": {"density": {"bar": "met", "least_change_taken_as_resolved": "12%"}, "Young's modulus": {"bar": "missed, with an error in a change of 21% (23% among films), against a bar of 11% and 64% for predicting no change", "least_change_taken_as_resolved": "26%"}, "refractive index": {"bar": "missed, with an error in a change of 4.1% among films, against a bar of 3.5% and 19% for predicting no change", "least_change_taken_as_resolved": "7%"}, "dielectric constant κ": {"bar": "missed, with an error in a change of 37% (45% among films), against a bar of 15% and 90% for predicting no change", "least_change_taken_as_resolved": "57%"}, "Tauc gap": {"bar": "missed, with an error in a change of 23%, against a bar of 9% and 39% for predicting no change", "least_change_taken_as_resolved": "26%"}, "mean bond length": {"bar": "missed, with an error in a change of 2.7% among films, against a bar of 2% and 22% for predicting no change", "least_change_taken_as_resolved": "4%"}, "mean coordination number": {"bar": "missed, with an error in a change of 13% (15% among films), against a bar of 10% and 69% for predicting no change", "least_change_taken_as_resolved": "17%"}}}, "known_limit": "In the comparison with measurements, five of nine films with much La or Zr had a calculated κ of 1.6 to 1.8 times the measured one, though two of LaLuO₃ had a third too little. So a rise in κ that comes from adding either may not be real.", "atoms_in_the_cell": {"Hf": 6, "O": 68, "Zr": 28}, "density_g_per_cm3": 6.308, "youngs_modulus_gpa": 147.736, "mean_coordination": 6.794, "mean_bond_length_angstrom": 2.137, "formation_energy_ev_per_atom": -3.677, "static_dielectric_constant": 25.267, "refractive_index": 2.2, "tauc_gap_ev": 5.127, "bulk_modulus_gpa": 116.365, "shear_modulus_gpa": 57.333, "electronic_dielectric_constant": 4.673, "hse06_gap_between_levels_at_gamma_ev": 5.188, "failures": [], "structure_from_the_learned_potential": {"cubic_cell_side_angstrom": 10.765, "positions_angstrom": {"Hf": [[3.604, 10.218, 7.887], [3.824, 10.169, 0.735], [9.126, 2.481, 6.314], [10.621, 1.269, 3.553], [0.708, 10.607, 6.527], [5.379, 7.936, 2.899]], "O": [[2.695, 9.835, 6.128], [1.175, 3.601, 8.186], [3.571, 8.455, 9.073], [9.04, 8.124, 4.09], [7.706, 10.348, 9.687], [5.554, 5.248, 0.275], [9.551, 0.57, 5.236], [10.543, 0.273, 10.166], [10.424, 1.212, 7.709], [10.565, 2.793, 10.146], [7.85, 6.833, 0.109], [8.307, 8.721, 7.664], [0.888, 9.883, 3.226], [7.365, 6.718, 5.711], [3.79, 5.168, 9.12], [4.934, 8.366, 0.767], [6.256, 3.406, 3.322], [10.476, 8.272, 9.998], [9.353, 5.376, 2.617], [2.148, 4.625, 5.528], [0.691, 1.396, 1.707], [10.717, 7.704, 1.969], [8.935, 6.226, 8.346], [2.476, 6.884, 0.001], [7.143, 8.883, 2.609], [4.966, 7.778, 4.832], [3.939, 3.286, 6.944], [0.235, 2.841, 5.201], [0.096, 5.248, 0.198], [0.814, 3.93, 2.292], [3.319, 3.202, 3.497], [2.289, 1.259, 7.335], [10.617, 6.341, 5.393], [6.08, 6.909, 8.834], [3.887, 6.507, 2.639], [9.424, 2.827, 3.138], [9.353, 10.756, 2.541], [3.617, 6.535, 6.696], [8.378, 1.778, 0.594], [4.765, 2.848, 1.356], [5.293, 9.012, 7.379], [2.561, 2.656, 10.384], [1.543, 0.9, 4.786], [5.611, 0.402, 0.964], [5.186, 0.791, 7.765], [6.652, 6.21, 2.747], [7.001, 10.141, 5.677], [6.103, 3.296, 9.233], [1.414, 9.859, 8.324], [3.101, 4.61, 1.158], [7.1, 2.697, 5.7], [6.349, 4.827, 7.084], [9.016, 3.476, 8.095], [1.918, 9.371, 0.524], [7.776, 1.38, 7.688], [8.807, 9.1, 0.836], [8.51, 4.345, 10.5], [1.077, 6.266, 8.333], [4.395, 9.693, 2.89], [6.982, 0.66, 3.154], [4.956, 5.151, 4.634], [3.288, 0.335, 9.757], [1.349, 6.063, 3.49], [10.624, 8.851, 6.022], [3.211, 0.822, 2.138], [8.943, 4.396, 5.438], [2.393, 8.144, 4.358], [4.177, 1.112, 4.742]], "Zr": [[9.151, 7.249, 6.429], [1.549, 8.052, 9.348], [4.369, 3.62, 10.288], [5.858, 2.685, 7.301], [1.39, 1.46, 9.181], [8.161, 10.018, 4.179], [5.011, 4.731, 2.4], [10.421, 4.692, 9.063], [7.206, 5.172, 9.262], [6.884, 10.284, 7.619], [7.555, 0.005, 1.2], [8.482, 7.179, 2.054], [2.725, 2.546, 5.419], [2.877, 10.155, 4.127], [5.199, 1.534, 2.972], [9.674, 3.544, 1.234], [2.526, 4.967, 7.555], [9.033, 1.5, 9.429], [8.555, 8.29, 9.693], [4.492, 6.95, 10.192], [0.069, 9.825, 1.137], [6.935, 4.636, 4.95], [0.399, 7.929, 4.007], [1.497, 5.88, 1.453], [2.364, 2.655, 1.71], [5.566, 7.109, 6.701], [3.216, 6.287, 4.645], [10.618, 4.604, 4.198]]}}, "structure_relaxed_by_dft": {"cubic_cell_side_angstrom": 10.746, "positions_angstrom": {"Hf": [[3.603, 10.214, 7.866], [3.813, 10.152, 0.732], [9.11, 2.482, 6.303], [10.606, 1.248, 3.555], [0.694, 10.586, 6.52], [5.368, 7.929, 2.884]], "O": [[2.676, 9.802, 6.131], [1.168, 3.599, 8.16], [3.571, 8.449, 9.056], [9.034, 8.106, 4.073], [7.681, 10.329, 9.665], [5.553, 5.235, 0.261], [9.523, 0.566, 5.234], [10.512, 0.265, 10.148], [10.394, 1.213, 7.693], [10.548, 2.777, 10.111], [7.84, 6.784, 0.114], [8.287, 8.708, 7.633], [0.885, 9.873, 3.221], [7.364, 6.698, 5.685], [3.773, 5.165, 9.117], [4.916, 8.351, 0.778], [6.253, 3.39, 3.298], [10.439, 8.257, 9.961], [9.339, 5.367, 2.634], [2.132, 4.612, 5.518], [0.659, 1.437, 1.7], [10.721, 7.678, 1.945], [8.92, 6.218, 8.343], [2.469, 6.888, 0.001], [7.132, 8.865, 2.607], [4.967, 7.757, 4.82], [3.921, 3.295, 6.952], [0.244, 2.821, 5.2], [0.109, 5.223, 0.202], [0.82, 3.937, 2.296], [3.315, 3.183, 3.496], [2.281, 1.267, 7.307], [10.617, 6.338, 5.386], [6.089, 6.919, 8.827], [3.882, 6.494, 2.629], [9.415, 2.819, 3.155], [9.338, 10.722, 2.533], [3.626, 6.52, 6.684], [8.373, 1.765, 0.6], [4.747, 2.831, 1.347], [5.278, 9.001, 7.367], [2.544, 2.651, 10.37], [1.529, 0.88, 4.794], [5.592, 0.404, 0.958], [5.174, 0.804, 7.743], [6.644, 6.193, 2.746], [6.948, 10.136, 5.65], [6.096, 3.282, 9.219], [1.408, 9.88, 8.329], [3.109, 4.607, 1.141], [7.092, 2.698, 5.67], [6.335, 4.83, 7.064], [8.992, 3.471, 8.083], [1.907, 9.364, 0.516], [7.755, 1.383, 7.661], [8.777, 9.06, 0.829], [8.507, 4.316, 10.493], [1.068, 6.272, 8.316], [4.404, 9.694, 2.891], [6.968, 0.654, 3.144], [4.957, 5.13, 4.617], [3.289, 0.343, 9.739], [1.363, 6.053, 3.493], [10.612, 8.831, 6.012], [3.18, 0.809, 2.134], [8.944, 4.393, 5.444], [2.403, 8.132, 4.341], [4.162, 1.11, 4.747]], "Zr": [[9.145, 7.223, 6.422], [1.541, 8.06, 9.338], [4.352, 3.598, 10.264], [5.855, 2.699, 7.279], [1.376, 1.455, 9.164], [8.137, 10.001, 4.174], [5.021, 4.723, 2.375], [10.402, 4.691, 9.052], [7.195, 5.151, 9.283], [6.863, 10.267, 7.596], [7.535, 10.745, 1.193], [8.469, 7.149, 2.058], [2.703, 2.533, 5.443], [2.873, 10.134, 4.126], [5.175, 1.525, 2.967], [9.68, 3.49, 1.235], [2.517, 4.976, 7.543], [9.002, 1.503, 9.398], [8.513, 8.256, 9.666], [4.486, 6.942, 10.162], [0.05, 9.801, 1.121], [6.941, 4.632, 4.911], [0.409, 7.913, 3.997], [1.496, 5.889, 1.451], [2.365, 2.666, 1.717], [5.577, 7.09, 6.688], [3.223, 6.271, 4.634], [10.611, 4.592, 4.194]]}}, "run_times": ["melt and quench on the learned potential PET-MAD-S 1.6 (with VASP's single points, to correct its pressure), 6 runs (99 to 102 atoms): 4,863 to 7,827 s each on 4 vCPUs (AMD EPYC).", "r²SCAN+rVV10 relaxation in VASP, 6 runs (99 to 102 atoms): 268 to 1,756 s each on 16 vCPUs (AMD EPYC, Intel Xeon).", "r²SCAN response to a field in VASP, 4 runs (99 to 102 atoms): 1,008 to 2,651 s each on 16 vCPUs (AMD EPYC, Intel Xeon).", "r²SCAN+rVV10 force constants in VASP, 4 runs (99 to 102 atoms): 640 to 883 s each on 16 vCPUs (AMD EPYC).", "r²SCAN+rVV10 elastic constants in VASP, 6 runs (99 to 102 atoms): 757 to 1,436 s each on 16 vCPUs (AMD EPYC, Intel Xeon).", "HSE06 levels in VASP, 4 runs (99 to 102 atoms): 168 to 373 s each on 16 vCPUs (AMD EPYC, Intel Xeon).", "r²SCAN optical spectrum in VASP, 4 runs (99 to 102 atoms): 708 to 1,038 s each on 16 vCPUs (AMD EPYC)."]}